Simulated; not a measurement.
{"stack": "In₀.₅Ga₀.₅P on GaAs(001)", "model": "The clean cell has 192 atoms and is 11.3 × 11.3 Å in the plane. It repeats 18 Å of GaAs and 16 Å of In₀.₅Ga₀.₅P, with no vacuum. The cell is a coherent (001) superlattice of 18 Å of GaAs and 16 Å of In₀.₅Ga₀.₅P, with GaAs's r²SCAN lattice constant in the plane (a = 5.668 Å). The In₀.₅Ga₀.₅P is compressed by 0.2%. An alloy is ordered, so that each site's four neighbours have their sublattice's mean composition, and its band edges differ somewhat from a random one's. Both interfaces have Ga–P bonds. It was built from the ideal lattices, and r²SCAN relaxed its atoms and its period.", "method": "Plane-wave PAW DFT, with waves that fade out about a cutoff of 510 eV and end at 561, the one k-point (¼, ¼, ¼) and 0.01 eV of Gaussian smearing. The meta-GGA r²SCAN and the screened hybrid HSE06 each relaxed all the atoms, at a fixed lattice. A layer's band edges are calculated apart, in the same functional on a k-mesh, and lined up by the potential at its inner atoms. They are the bulk material's, and lack a thin layer's confinement, though a monolayer's are those of the lone sheet. A crystal's have r²SCAN's shift from spin–orbit coupling, which nothing else has, and a glass's lie in the tails of its bands. The edges of GaAs are its own crystal's, with the stack's lattice, over the whole zone and with r²SCAN's shift from spin–orbit coupling. The edges of In₀.₅Ga₀.₅P are its own crystal's, with the stack's lattice, over the whole zone and with r²SCAN's shift from spin–orbit coupling.", "known_errors": "Against 7 measured valence offsets of heterojunctions, HSE06 was 0.12 eV off on average (23% of their size). That missed our marks, but beat predicting no change between like cases. G₀W₀'s edges aren't shown to be better than the hybrids'. It has no vertex terms or vibrations, its gap of Si is 1.41 eV, or 26% over the 1.12 measured at room temperature, and a start from r²SCAN made seven crystals' gaps 6 to 15% narrower.", "band_offsets": [{"at": "interface 1, the (001) interface of GaAs under In₀.₅Ga₀.₅P", "from": "GaAs", "into": "In₀.₅Ga₀.₅P", "barrier for holes, eV": {"HSE06": 0.36, "HISS": 0.38, "TASK": 0.33, "r²SCAN": 0.31}, "barrier for electrons, eV": {"HSE06": 0.16, "HISS": 0.14, "TASK": 0.23, "r²SCAN": 0.2}}, {"at": "interface 2, the (001) interface of In₀.₅Ga₀.₅P under GaAs", "from": "GaAs", "into": "In₀.₅Ga₀.₅P", "barrier for holes, eV": {"HSE06": 0.36, "HISS": 0.39, "TASK": 0.33, "r²SCAN": 0.31}, "barrier for electrons, eV": {"HSE06": 0.15, "HISS": 0.14, "TASK": 0.22, "r²SCAN": 0.2}}], "layers": [{"material": "GaAs", "heights_angstrom": [0.0, 18.3], "bulk_gap_eV": {"HSE06": 1.25, "HISS": 1.62, "TASK": 1.56, "r²SCAN": 0.85}, "the edges' shifts by G₀W₀ from HSE06, in the bulk crystal, eV": {"valence": -0.58, "conduction": -0.34}, "HSE06's slope of an electron's energy along z, eV/nm, by a fit that is drawn towards zero where the sites scatter": 0.0}, {"material": "In₀.₅Ga₀.₅P", "heights_angstrom": [18.3, 33.8], "bulk_gap_eV": {"HSE06": 1.76, "HISS": 2.15, "TASK": 2.12, "r²SCAN": 1.36}, "the edges' shifts by G₀W₀ from HSE06, in the bulk crystal, eV": {"valence": -0.59, "conduction": -0.37}, "HSE06's slope of an electron's energy along z, eV/nm, by a fit that is drawn towards zero where the sites scatter": 0.0}], "this_cell's_own_gap_at_its_k_point_eV": {"HSE06": 2.13, "HISS": 2.45, "TASK": 2.3, "r²SCAN": 1.7}, "structure_in_HSE06": {"lattice_angstrom": [[11.336, 0.0, 0.0], [0.0, 11.336, 0.0], [0.0, 0.0, 33.821]], "symbols": ["Ga", "Ga", "Ga", "Ga", "Ga", "Ga", "Ga", "Ga", "As", "As", "As", "As", "As", "As", "As", "As", "Ga", "Ga", "Ga", "Ga", "Ga", "Ga", "Ga", "Ga", "As", "As", "As", "As", "As", "As", "As", "As", "Ga", "Ga", "Ga", "Ga", "Ga", "Ga", "Ga", "Ga", "As", "As", "As", "As", "As", "As", "As", "As", "Ga", "Ga", "Ga", "Ga", "Ga", "Ga", "Ga", "Ga", "As", "As", "As", "As", "As", "As", "As", "As", "Ga", "Ga", "Ga", "Ga", "Ga", "Ga", "Ga", "Ga", "As", "As", "As", "As", "As", "As", "As", "As", "Ga", "Ga", "Ga", "Ga", "Ga", "Ga", "Ga", "Ga", "As", "As", "As", "As", "As", "As", "As", "As", "Ga", "Ga", "Ga", "Ga", "Ga", "Ga", "Ga", "Ga", "P", "P", "P", "P", "P", "P", "P", "P", "In", "In", "In", "In", "Ga", "Ga", "Ga", "Ga", "P", "P", "P", "P", "P", "P", "P", "P", "In", "In", "In", "In", "Ga", "Ga", "Ga", "Ga", "P", "P", "P", "P", "P", "P", "P", "P", "In", "In", "In", "In", "Ga", "Ga", "Ga", "Ga", "P", "P", "P", "P", "P", "P", "P", "P", "In", "In", "In", "In", "Ga", "Ga", "Ga", "Ga", "P", "P", "P", "P", "P", "P", "P", "P", "In", "In", "In", "In", "Ga", "Ga", "Ga", "Ga", "P", "P", "P", "P", "P", "P", "P", "P"], "positions_angstrom": [[0.0, 0.0, 0.65], [0.0, 5.67, 0.65], [5.67, 0.0, 0.65], [5.67, 5.67, 0.65], [2.83, 2.83, 0.61], [2.83, 8.5, 0.61], [8.5, 2.83, 0.61], [8.5, 8.5, 0.61], [1.41, 1.44, 2.05], [1.41, 7.11, 2.05], [7.07, 1.44, 2.05], [7.07, 7.11, 2.05], [4.26, 4.23, 2.05], [4.26, 9.9, 2.05], [9.93, 4.23, 2.05], [9.93, 9.9, 2.05], [0.0, 2.83, 3.49], [0.0, 8.5, 3.49], [5.67, 2.83, 3.49], [5.67, 8.5, 3.49], [2.83, 0.0, 3.44], [2.83, 5.67, 3.44], [8.5, 0.0, 3.44], [8.5, 5.67, 3.44], [1.42, 4.26, 4.88], [1.42, 9.93, 4.88], [7.09, 4.26, 4.88], [7.09, 9.93, 4.88], [4.25, 1.41, 4.88], [4.25, 7.08, 4.88], [9.91, 1.41, 4.88], [9.91, 7.08, 4.88], [0.0, 0.0, 6.3], [0.0, 5.67, 6.3], [5.67, 0.0, 6.3], [5.67, 5.67, 6.3], [2.83, 2.83, 6.3], [2.83, 8.5, 6.3], [8.5, 2.83, 6.3], [8.5, 8.5, 6.3], [1.42, 1.42, 7.72], [1.42, 7.09, 7.72], [7.08, 1.42, 7.72], [7.08, 7.09, 7.72], [4.25, 4.25, 7.72], [4.25, 9.92, 7.72], [9.92, 4.25, 7.72], [9.92, 9.92, 7.72], [0.0, 2.83, 9.14], [0.0, 8.5, 9.14], [5.67, 2.83, 9.14], [5.67, 8.5, 9.14], [2.83, 0.0, 9.14], [2.83, 5.67, 9.14], [8.5, 0.0, 9.14], [8.5, 5.67, 9.14], [1.42, 4.25, 10.56], [1.42, 9.92, 10.56], [7.08, 4.25, 10.56], [7.08, 9.92, 10.56], [4.25, 1.42, 10.56], [4.25, 7.09, 10.56], [9.92, 1.42, 10.56], [9.92, 7.09, 10.56], [0.0, 0.0, 11.98], [0.0, 5.67, 11.98], [5.67, 0.0, 11.98], [5.67, 5.67, 11.98], [2.83, 2.83, 11.98], [2.83, 8.5, 11.98], [8.5, 2.83, 11.98], [8.5, 8.5, 11.98], [1.42, 1.41, 13.4], [1.42, 7.08, 13.4], [7.09, 1.41, 13.4], [7.09, 7.08, 13.4], [4.25, 4.26, 13.4], [4.25, 9.93, 13.4], [9.91, 4.26, 13.4], [9.91, 9.93, 13.4], [0.0, 2.83, 14.79], [0.0, 8.5, 14.79], [5.67, 2.83, 14.79], [5.67, 8.5, 14.79], [2.83, 0.0, 14.84], [2.83, 5.67, 14.84], [8.5, 0.0, 14.84], [8.5, 5.67, 14.84], [1.41, 4.23, 16.23], [1.41, 9.9, 16.23], [7.07, 4.23, 16.23], [7.07, 9.9, 16.23], [4.26, 1.44, 16.23], [4.26, 7.11, 16.23], [9.93, 1.44, 16.23], [9.93, 7.11, 16.23], [0.0, 0.0, 17.64], [0.0, 5.67, 17.64], [5.67, 0.0, 17.64], [5.67, 5.67, 17.64], [2.83, 2.83, 17.67], [2.83, 8.5, 17.67], [8.5, 2.83, 17.67], [8.5, 8.5, 17.67], [1.47, 1.34, 18.96], [1.47, 7.0, 18.96], [7.14, 1.34, 18.96], [7.14, 7.0, 18.96], [4.2, 4.33, 18.96], [4.2, 10.0, 18.96], [9.86, 4.33, 18.96], [9.86, 10.0, 18.96], [0.0, 2.83, 20.38], [0.0, 8.5, 20.38], [5.67, 2.83, 20.38], [5.67, 8.5, 20.38], [2.83, 0.0, 20.4], [2.83, 5.67, 20.4], [8.5, 0.0, 20.4], [8.5, 5.67, 20.4], [1.54, 4.24, 21.8], [1.54, 9.91, 21.8], [7.21, 4.24, 21.8], [7.21, 9.91, 21.8], [4.13, 1.43, 21.8], [4.13, 7.1, 21.8], [9.79, 1.43, 21.8], [9.79, 7.1, 21.8], [0.0, 0.0, 23.21], [0.0, 5.67, 23.21], [5.67, 0.0, 23.2], [5.67, 5.67, 23.21], [2.83, 2.83, 23.23], [2.83, 8.5, 23.23], [8.5, 2.83, 23.23], [8.5, 8.5, 23.23], [1.53, 1.42, 24.63], [1.53, 7.09, 24.63], [7.2, 1.42, 24.63], [7.2, 7.09, 24.63], [4.14, 4.25, 24.63], [4.14, 9.92, 24.63], [9.81, 4.25, 24.63], [9.81, 9.92, 24.63], [0.0, 2.83, 26.06], [0.0, 8.5, 26.06], [5.67, 2.83, 26.06], [5.67, 8.5, 26.06], [2.83, 0.0, 26.05], [2.83, 5.67, 26.05], [8.5, 0.0, 26.05], [8.5, 5.67, 26.05], [1.53, 4.26, 27.47], [1.53, 9.93, 27.47], [7.2, 4.26, 27.47], [7.2, 9.93, 27.47], [4.14, 1.41, 27.47], [4.14, 7.07, 27.47], [9.81, 1.41, 27.47], [9.81, 7.07, 27.47], [0.0, 0.0, 28.91], [0.0, 5.67, 28.91], [5.67, 0.0, 28.91], [5.67, 5.67, 28.91], [2.83, 2.83, 28.86], [2.83, 8.5, 28.86], [8.5, 2.83, 28.86], [8.5, 8.5, 28.86], [1.54, 1.44, 30.3], [1.54, 7.11, 30.3], [7.21, 1.44, 30.3], [7.21, 7.11, 30.3], [4.12, 4.23, 30.3], [4.12, 9.89, 30.3], [9.79, 4.23, 30.3], [9.79, 9.89, 30.3], [0.0, 2.83, 31.74], [0.0, 8.5, 31.74], [5.67, 2.83, 31.74], [5.67, 8.5, 31.74], [2.83, 0.0, 31.69], [2.83, 5.67, 31.69], [8.5, 0.0, 31.69], [8.5, 5.67, 31.7], [1.48, 4.34, 33.14], [1.48, 10.01, 33.14], [7.14, 4.34, 33.14], [7.14, 10.01, 33.14], [4.19, 1.33, 33.14], [4.19, 7.0, 33.14], [9.86, 1.33, 33.14], [9.86, 7.0, 33.14]]}, "run_times": ["r²SCAN relaxation (192 atoms): 93 s on 16 vCPUs (AMD EPYC).", "r²SCAN single point with a search for lower states in the DFT code (192 atoms): 129 s on 32 vCPUs (AMD EPYC).", "HSE06 relaxation (192 atoms): 200 s on 32 vCPUs (AMD EPYC).", "HSE06 single point with a search for lower states in the DFT code (192 atoms): 57 s on one H200.", "HISS single point with a search for lower states in the DFT code (192 atoms): 77 s on one H200.", "TASK single point with a search for lower states in the DFT code (192 atoms): 100 s on 32 vCPUs (AMD EPYC)."]}